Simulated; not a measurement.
{"formula": "Pd6AlSn", "space_group": "P4/mmm", "property": "electric field gradients and quadrupole couplings", "method": {"name": "r²SCAN", "program": "our DFT code", "known_error": "In our tests on 74 crystals, 83 quadrupole couplings of various elements lay typically 10% from the measured ones, and within 25% four times in five, though small ones can be far off."}, "notes": ["The gradients are for atoms at rest. Vzz is the tensor's principal value of largest size. A coupling is the size of eQVzz/h, for the isotope's tabulated quadrupole moment Q (Stone, IAEA, INDC(NDS)-0833, 2021). A site's number counts its element's sites in the structure's order.", "Spin–orbit coupling is left out, which can move the gradients at and beside Sn. In our tests it moved some heavy elements' by next to nothing, and Bi's in Bi₂Se₃ by over half."], "caution": "Some of these results are doubtful; see the notes after them.", "structure": {"cell": {"a": 3.951, "c": 7.827}, "sites": [["Pd", "1a", 0, 0, 0], ["Pd", "1b", 0, 0, 0.5], ["Pd", "4i", 0, 0.5, 0.2398], ["Al", "1c", 0.5, 0.5, 0], ["Sn", "1d", 0.5, 0.5, 0.5]], "relaxed_in": "r²SCAN", "starting_structure": "a calculated one from the Alexandria database"}, "values": {"sites": {"Pd1": {"Vzz_1e21_V_per_m2": -5.2, "asymmetry": 0.0, "isotope": "105Pd", "quadrupole_coupling_size_MHz": 83.0, "highest_NQR_line_MHz": 24.9}, "Pd2": {"Vzz_1e21_V_per_m2": -7.02, "asymmetry": 0.0, "isotope": "105Pd", "quadrupole_coupling_size_MHz": 112, "highest_NQR_line_MHz": 33.6}, "Pd3": {"Vzz_1e21_V_per_m2": -6.74, "asymmetry": 0.08, "isotope": "105Pd", "quadrupole_coupling_size_MHz": 108, "highest_NQR_line_MHz": 32.2}, "Al": {"Vzz_1e21_V_per_m2": -0.12, "asymmetry": 0.0, "Vzz_axis": "along c", "isotope": "27Al", "quadrupole_coupling_size_MHz": 0.429, "highest_NQR_line_MHz": 0.129}, "Sn": {"Vzz_1e21_V_per_m2": 1.68, "asymmetry": 0.0}}}, "ground_state": {"method": "r²SCAN", "program": "our DFT code", "energy_above_hull_meV_per_atom": 32, "magnetic_order": "none"}, "notes_on_the_results": {"notes": ["By Löwdin's projections, Al's p orbital along the axis of Vzz holds 0.68 electrons, and the two across it 0.68 each on average. These counts move charge from anions to cations, so they compare only between sites with like neighbours, and to about 0.03 electron. In our tests an imbalance of under 0.2 electron followed the gradient poorly.", "The gradient at Pd1, Pd2 and Pd3 is what is left of large parts that cancel. In our repeats of gradients over 0.3 × 10²¹ V/m² that passed our other checks, our DFT code's and VASP's sizes differed by over a quarter at 3 of 36 sites of Pd and 12 of 55 of Pt.", "At Pd1, Pd2, Pd3 and Sn, a coarser mesh of k-points may change the gradient by up to a quarter, or by 0.04 × 10²¹ V/m² where it is small."]}, "run_times": {"this_property": ["Our DFT code, r²SCAN single point with electric field gradients (8 atoms, 3,150 k-points): 14 s on 16 vCPUs (AMD EPYC).", "Our DFT code, r²SCAN single point with electric field gradients (8 atoms, 1,536 k-points): 31 s on 4 vCPUs (AMD EPYC).", "Our DFT code, r²SCAN single point (8 atoms, 810 k-points): 23 s on 4 vCPUs (AMD EPYC).", "Together these used 7.3 vCPU-minutes."]}}